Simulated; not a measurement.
{"formula": "Na3Ca2SbS6", "space_group": "C2/m", "property": "effective masses", "method": {"name": "r²SCAN without spin–orbit coupling or phonons, as the bare bands' conductivity masses, averaged over each edge's carriers at 300 K", "program": "The DFT code and BoltzTraP2 26.3.1", "known_error": "In our tests against HSE06 with spin–orbit coupling, r²SCAN's mean masses were 8% off for the electrons of 12 semiconductors and 13% off for the holes of nine, which were mostly too light."}, "notes": ["A carrier's mass is the harmonic mean over directions.", "The distance to the next band is the least at one k-point, among the states within 0.1 eV of the edge.", "Coordinates of k are in the reciprocal axes of the conventional cell.", "The remaining notes are on the crystal's structure and ground state.", "The gap in r²SCAN is typically 20 to 30% too narrow, by our tests."], "values": {"electron_mass_mₑ": 0.72, "electron_masses_by_direction_mₑ": {"at 15° from the normal to the bc plane": 0.55, "along b": 0.68, "at 15° from c": 1.2}, "electron_density_of_states_mass_mₑ": 0.69, "effective_density_of_conduction_states_at_300_K_per_cm3": 1.4e+19, "conduction_bottom_at": "Γ", "distance_to_the_next_conduction_band_eV": 2.85, "hole_mass_mₑ": 2.1, "hole_masses_by_direction_mₑ": {"at 16° from the normal to the ab plane": 1.2, "along b": 2.9, "at 16° from a": 4.6}, "hole_density_of_states_mass_mₑ": 6.1, "effective_density_of_valence_states_at_300_K_per_cm3": 3.8e+20, "valence_top_at": "near k = (0, 0.42, 0)", "distance_to_the_next_valence_band_eV": 0.0}, "structure": {"cell": {"a": 6.872, "b": 11.907, "c": 6.991, "beta": 109.26}, "sites": [["Na", "2a", 0, 0, 0], ["Na", "4g", 0, 0.3375, 0], ["Ca", "4h", 0, 0.1674, 0.5], ["Sb", "2d", 0, 0.5, 0.5], ["S", "4i", 0.2718, 0, 0.7191], ["S", "8j", 0.2267, 0.3486, 0.7266]], "relaxed_in": "r²SCAN", "starting_structure": "a calculated one from the Alexandria database"}, "ground_state": {"method": "r²SCAN", "program": "dft", "energy_above_hull_meV_per_atom": 20, "magnetic_order": "none"}, "run_times": {"this_property": ["r²SCAN single point with band energies, 5 runs (12 atoms, 36 k-points): from 8 s (bands at 261 k-points) to 20 s (bands at 320 k-points) on 16 vCPUs (Intel Xeon), summing to 58 s.", "r²SCAN single point with band energies (12 atoms, 36 k-points, bands at 58 k-points): 17 s on 4 vCPUs (Intel Xeon).", "BoltzTraP2, band interpolation and Boltzmann transport (12 atoms, 5 bands, 643 irreducible k-points): 30 s on 4 vCPUs (Intel Xeon).", "Together these used 19 vCPU-minutes."]}}